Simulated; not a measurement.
{"defect": "a regular Al atom, as a place where a carrier may trap itself", "place": "3.7 Å into the amorphous Al₂O₃ from interface 2, amorphous InGaZn₄O₇ over amorphous Al₂O₃", "stack": "amorphous Al₂O₃ on amorphous InGaZn₄O₇", "series": ["regular sites of one stack as traps, in a stack of amorphous Al₂O₃ on amorphous InGaZn₄O₇"], "model": "The clean cell has 273 atoms and is 11.0 × 11.0 Å in the plane. It repeats 14 Å of amorphous InGaZn₄O₇ and 11 Å of amorphous Al₂O₃, with no vacuum. The periodic stack has 14 Å of amorphous InGaZn₄O₇ and 11 Å of amorphous Al₂O₃, with two abrupt interfaces and no hydrogen. Both glasses were melted and quenched together, with walls to keep their cations from mixing, on the learned potential NEP89, and then annealed on the learned potential PET-MAD, while a restraint kept the layers from polarising along the normal. This one was chosen from 10 that r²SCAN relaxed, by their energies, gaps, built-in fields and odd coordinations. r²SCAN aged it by keeping whichever of 490 local disturbances lowered it, and relaxed its atoms and its period at a fixed area. The disorder of so small a cell leaves a built-in field of about 0.6 V/nm in the amorphous Al₂O₃, in r²SCAN. It is one model of many possible local structures.", "method": "Plane-wave PAW DFT in our DFT code, with waves that fade out about a cutoff of 510 eV and end at 561, the one k-point (¼, ¼, ¼) and 0.01 eV of Gaussian smearing. The meta-GGA r²SCAN and the screened hybrid HSE06 each relaxed all the atoms, at a fixed lattice. The learned potential PET-MAD, which knows no charge, relaxed 40 starts near this site and proposed 6 forms. Rough neutral single points, and then the relaxed states' orbitals, suggested which charges could be stable with the Fermi level between about -0.1 and 4.1 eV on HSE06's scale below. No charge past ±4 was tried, nor past ±2 in a cell that differs from the clean one only by an O atom or an added H. r²SCAN relaxed the likeliest forms, and some that were built by rule, with the charge 0 or −1. In each charge that it held, it also relaxed any new form among the lowest two that another learned potential found from those forms and 32 or more distortions. That search had two rounds, whose starts and forms are counted together, repeats included. The second had more and other distortions, and handed up to twice as many forms to r²SCAN. HSE06 relaxed the lowest of them and further starts, with the charge 0 or −1. Each charge's lowest state was then solved again, in every functional, with a free spin and a search for lower electronic states. A charge counts only if it stays at the defect. Its periodic images are removed by this study's own solution of Komsa and Pasquarello's model, with a Gaussian charge and a fitted dipole between layers of calculated permittivity, lined up at the far atoms. As a check, HSE06 relaxed each state again in a cell of twice the area, without that search. A layer's band edges are calculated apart, in the same functional on a k-mesh, and lined up by the potential at its inner atoms. They are the bulk material's, and lack a thin layer's confinement, though a monolayer's are those of the lone sheet. A crystal's have r²SCAN's shift from spin–orbit coupling, which nothing else has, and a glass's lie in the tails of its bands. No energy has vibrations or temperature.", "known_errors": "Against 10 measured levels of dangling bonds at Si and SiC under SiO₂, HSE06 was 0.58 eV off on average (28% of the gap). That failed our check, as it did no better between like cases than predicting no change. On Si its +1/0 levels were on average 0.31 eV too low (28%), and its 0/−1 levels 0.13 eV too high (12%). On SiC those of a C adatom over a second-layer C, which may not be the measured centre, were 2.01 eV too high (62%). Against 46 measured levels of main-group defects in bulk crystals, placed in the middle of such stacks' channels, HSE06 gave a value for 43, and was 0.13 eV off on average (7% of the gap). That missed our marks, but beat predicting no change between like cases. Against 24 measured levels of transition metals placed likewise, HSE06 was 0.18 eV off on average (13% of the gap). That passed our check. Against 9 measured levels in insulators, which are less surely assigned, HSE06 gave a value for 7, and was 0.54 eV off on average (8% of the insulator's calculated gap), mostly too low. That missed our marks, but beat predicting no change between like cases. Against 36 measured valence offsets at insulators, HSE06 was 0.73 eV off on average (36% of their size), mostly too low. That missed our marks, but beat predicting no change between like cases. HSE06's isotropic hyperfine couplings were a median of 22% from 9 measured ones. That missed our marks, but beat predicting no change between like cases. A 4×4 k-mesh moved r²SCAN's formation energies of seven defects by up to 0.03 eV (about 1%) in a stack on Si that is 12 Å wide, and a Si vacancy's by 0.18 eV (about 5%) in one of 11 Å. The search for forms had one round unless the method says two, and it can miss a lower one, above all in a glass. After one round, a harder search put some charge over 0.1 eV lower in r²SCAN in 18 of 70 random defects, by 0.55 eV on average (19% of those formation energies) and up to 1.3. After two, a third round did so in 8 of 50 others, by 0.47 eV on average (23% of those formation energies) and up to 1.0. A state with fewer than two unpaired electrons had our DFT code's light search for lower electronic states, and its standard one lowered none of 180 such states. In 139 defects, VASP's r²SCAN levels on the same structures differed by 0.02 eV on average (0.8% of the first layer's HSE06 gap).", "notes": ["The clean stack has this site as it stands, so the formation energies are only those of charging or reshaping it.", "None of the other charges that were tried gave HSE06 a deep level in that range. This cell can't show a shallow level.", "The defect may have further levels in its own layer's wider gap, since a charge whose orbital lies in the bands of amorphous InGaZn₄O₇ can't be kept on it here.", "In HSE06 the valence band of amorphous Al₂O₃ reaches into the gap of amorphous InGaZn₄O₇, to 0.11 eV, so a level or a Fermi level under that lies in that band."], "conventions": "Edges, levels and orbitals count from each functional's own valence edge of amorphous InGaZn₄O₇, where that layer comes nearest to the defect. A formation energy has the Fermi level there. Atoms keep their numbers in the clean stack. The near atoms' places count from the defect's centre, with z across the layers. Each is at its periodic image nearest that, so a bond may cross the cell's edge. An IAO charge is an atom's charge in our DFT code's intrinsic atomic orbitals.", "the_site_in_the_clean_stack_in_HSE06": {"atoms": [{"atom": "Al193", "bonds_angstrom": ["O 1.772", "O 1.802", "O 1.831", "O 1.874"], "bond_angles_degrees": [82.8, 95.2, 102.8, 110.3, 115.7, 133.2], "iao_charge": 1.33}]}, "band_edges_eV": {"HSE06": {"amorphous InGaZn₄O₇": {"valence": 0.0, "conduction": 2.47}, "amorphous Al₂O₃": {"valence": 0.11, "conduction": 5.54}}, "HISS": {"amorphous InGaZn₄O₇": {"valence": 0.0, "conduction": 3.4}, "amorphous Al₂O₃": {"valence": 0.02, "conduction": 6.52}}, "TASK": {"amorphous InGaZn₄O₇": {"valence": 0.0, "conduction": 2.25}, "amorphous Al₂O₃": {"valence": -0.07, "conduction": 6.05}}, "r²SCAN": {"amorphous InGaZn₄O₇": {"valence": 0.0, "conduction": 1.32}, "amorphous Al₂O₃": {"valence": 0.05, "conduction": 4.43}}}, "lowest held charges as the Fermi level rises through the gap of amorphous InGaZn₄O₇": {"HSE06": ["0"], "HISS": ["0"], "TASK": ["0"], "r²SCAN": ["0"]}, "charge_states": [{"charge": "0", "formation_energy_eV": {"HSE06": 0.0, "HISS": 0.0, "r²SCAN": 0.0}, "in_HSE06": {"net_spin_moment_mu_B": 0, "atoms": [{"atom": "Al193", "bonds_angstrom": {"O214": 1.772, "O221": 1.802, "O199": 1.83, "O263": 1.873}, "bond_angles_degrees": [82.9, 95.3, 102.9, 110.2, 115.7, 133.1], "iao_charge": 1.33, "iao_charge_in_the_clean_stack": 1.33}], "largest_move_of_a_host_atom_angstrom": {"within 5 Å": 0.0, "beyond": 0.01}, "included_correction_for_periodic_images_eV": 0.0, "near_atoms_angstrom": {"Al193": [0.0, 0.0, 0.0], "O214": [-0.3, -1.48, 0.92], "O221": [0.45, 1.45, 0.97], "O199": [-0.32, 0.48, -1.74], "O263": [1.64, -0.56, -0.7], "O236": [-2.08, 1.13, 0.19], "Al183": [1.48, 0.47, -2.12], "Al159": [-0.98, 2.7, 0.66], "O268": [-1.82, -2.21, -1.06], "Al145": [-1.91, -2.31, 0.73], "Al190": [1.84, -2.29, -0.99], "O242": [-1.25, 0.1, 2.91], "Al152": [1.78, 1.59, 2.16], "O229": [-0.69, 2.95, -1.21], "Al170": [-2.62, 0.64, 1.92], "Al176": [-1.75, 1.56, -2.35], "O225": [2.19, 2.06, -1.79]}}, "change of HSE06's formation energy in a cell of twice the area, eV": 0.0}], "charges_tried_and_not_held": {"HSE06": {"−1": "an electron lay in the stack's own empty states, wholly or in part"}, "r²SCAN": {"−1": "an electron lay in the stack's own empty states, wholly or in part"}}, "run_times": ["r²SCAN relaxation in our DFT code, 5 runs (273 atoms): 41 to 683 s each on 16 vCPUs (AMD EPYC, Intel Xeon).", "search of the defect's forms with the learned potential PET-MAD, 2 runs (273 atoms): 166 to 213 s each on 16 vCPUs (AMD EPYC).", "r²SCAN single point with a search for lower states in our DFT code, 2 runs (273 atoms): 156 to 170 s each on 16 vCPUs (AMD EPYC).", "r²SCAN rough single points on the proposed forms in our DFT code (273 atoms): 116 s on 16 vCPUs (AMD EPYC 9755).", "relaxations with a learned potential, and not DFT, 2 runs (273 atoms): 5 to 15 s each on one shared H100.", "HSE06 relaxation in our DFT code, 2 runs (273 atoms): 340 to 400 s each on 16 vCPUs (AMD EPYC).", "HSE06 single point with a search for lower states in our DFT code (273 atoms): 607 s on 32 vCPUs (AMD EPYC).", "HSE06 relaxation in our DFT code, 2 runs (273 to 546 atoms): 28 to 32 s each on one H100.", "HSE06 single point with a search for lower states in our DFT code (273 atoms): 38 s on one H100.", "HISS single point with a search for lower states in our DFT code (273 atoms): 52 s on one H100.", "HISS single point with a search for lower states in our DFT code (273 atoms): 625 s on 32 vCPUs (AMD EPYC).", "TASK single point with a search for lower states in our DFT code (273 atoms): 13 s on one H100.", "TASK single point with a search for lower states in our DFT code (273 atoms): 135 s on 16 vCPUs (AMD EPYC).", "HSE06 relaxation in our DFT code (546 atoms): 30 s on one H200."]}